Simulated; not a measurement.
{"formula": "LaPdAuSn2", "space_group": "P2_1/m", "property": "Mössbauer parameters", "of": {"nucleus": "197Au"}, "method": {"name": "r²SCAN", "program": "dft", "known_error": "Those of linear gold(I) were 11 to 38% too small, and those of square-planar gold(III) up to 1.9 mm/s off, most of all where the measured one is near zero."}, "notes": ["Spin–orbit coupling is left out, which can move the gradients at and beside Au and Sn. In our tests it moved some heavy elements' by next to nothing, and Bi's in Bi₂Se₃ by over half.", "The line was fitted to shifts from −1.47 to +2.45 mm/s, so one outside that range may be further off."], "values": {"sites": {"Au": {"isomer_shift_mm_per_s": null, "quadrupole_splitting_mm_per_s": -0.41, "Vzz_1e21_V_per_m2": -3.88, "asymmetry": 0.04, "Vzz_axis": "at 14° to its shortest bond (to Sn)"}}}, "structure": {"cell": {"a": 4.645, "b": 4.607, "c": 11.096, "beta": 91.4}, "sites": [["La", "2e", 0.2416, 0.25, 0.2334], ["Pd", "2e", 0.7878, 0.25, 0.0005], ["Au", "2e", 0.2302, 0.25, 0.6432], ["Sn", "2e", 0.2785, 0.25, 0.8834], ["Sn", "2e", 0.7347, 0.25, 0.5001]], "relaxed_in": "r²SCAN", "starting_structure": "a calculated one from the Open Quantum Materials Database"}, "ground_state": {"method": "r²SCAN", "program": "dft", "energy_above_hull_meV_per_atom": 34, "magnetic_order": "none"}, "notes_on_the_results": {"notes": ["The parameters are for atoms at rest. Velocities are for the γ ray of 77.3 keV. The splitting has the sign of eQVzz, for the ground level's tabulated quadrupole moment Q of +547 mb (Stone, IAEA, INDC(NDS)-0833, 2021).", "At Au the isomer shift comes out as +3.45 mm/s.", "By Löwdin's projections in the DFT code, Au's d orbitals hold 9.61 electrons, and dxy + dx²−y² − (dxz + dyz)/2 − dz² is +0.01, with z along the axis of Vzz. These counts move charge from anions to cations, so they compare only between sites with like neighbours, and to about 0.03 electron. A positive imbalance makes Vzz more positive, but uneven p orbitals, which aren't counted, often outweigh it.", "The isomer shift is against a source in Pt, from the density at the nucleus by a straight line that is fitted to the measured shifts of 12 sites. It misses those by nearly a fifth of their range, so the shift isn't given as a value.", "The remaining notes are on the crystal's structure and ground state.", "The crystal lies 34 meV per atom above another structure of this formula, one from OQMD in space group P2_1/m too but with its atoms arranged differently."]}, "run_times": {"this_property": ["r²SCAN single point with electric field gradients (10 atoms, 1,620 k-points): 2.1 min on 16 vCPUs (Intel Xeon).", "r²SCAN single point with electric field gradients on a coarser k-mesh as a check (10 atoms, 784 k-points): 2.9 min on 4 vCPUs (Intel Xeon).", "r²SCAN single point (10 atoms, 384 k-points): 29 s on 16 vCPUs (Intel Xeon).", "Together these used 52 vCPU-minutes."]}}